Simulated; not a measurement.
{"formula": "CuCd(AsO4)(OH)", "space_group": "Pnma", "property": "dielectric response", "method": {"name": "r²SCAN finite displacements for the vibrations and the Born charges, by forces and Berry phases, and HSE06 perturbation theory for the electronic permittivity, at 0 K, in its magnetic order and averaged over that order's domains", "program": "dft", "known_error": "In our tests of this method on magnetic insulators in which HSE06 gave a value, most of them with a U, the electronic permittivity was typically 5% from the measured one (12 crystals, whose mean errors reached 10%), and the static one typically 7% (15, many measured at room temperature, whose mean errors reached 21%), but no tested crystal was molecular or hydrogen-bonded."}, "notes": ["Perturbation theory here doesn't take r²SCAN with spin, so the electronic permittivity is HSE06's, on the same structure.", "Harmonic stretches of bonds to H lie several per cent above the real ones.", "The indices and the reflectance, at normal incidence, hold well below the gap and above the vibrations, and the polarisability is by Clausius and Mossotti's relation. A single permittivity is a mean over directions, and the single index and the reflectance follow from the mean electronic permittivity. The principal indices are listed lowest first, and the birefringence is their spread.", "Tensors have x along a and y in the plane of a and b, and a Born tensor is that of the atom at its site's listed position, with a row for each direction of the field. An element's sites are numbered in the structure's order.", "The listed frequencies are harmonic, at Γ and transverse, with each degenerate set given once. Stability away from Γ wasn't calculated.", "The remaining notes are on the crystal's structure and ground state.", "r²SCAN can choose the wrong magnetic order, or give one to a crystal that really has none."], "caution": "Some of these results are doubtful; see the notes after them.", "values": {"static_permittivity": null, "electronic_permittivity": 3.53, "ionic_permittivity": null, "refractive_index": 1.88, "principal_refractive_indices": [1.872, 1.876, 1.892], "birefringence": 0.02, "reflectance_below_the_gap": 0.093, "electronic_polarisability_Å3_per_formula_unit": 10.8, "static_permittivity_tensor": null, "electronic_permittivity_tensor": [[3.5, 0, 0], [0, 3.58, 0], [0, 0, 3.52]], "born_charges_e": [{"site": "Cu", "mean": 2.04, "tensor": [[1.91, -0.19, 0.01], [0.1, 2.38, -0.14], [0.07, -0.1, 1.84]]}, {"site": "Cd", "mean": 2.57, "tensor": [[2.52, 0, 0.2], [0, 2.48, 0], [-0.4, 0, 2.73]]}, {"site": "H", "mean": 0.75, "tensor": [[1.6, 0, -0.52], [0, 0.22, 0], [-0.41, 0, 0.42]]}, {"site": "As", "mean": 3.54, "tensor": [[3.32, 0, -0.26], [0, 3.65, 0], [-0.16, 0, 3.65]]}, {"site": "O1", "mean": -1.51, "tensor": [[-1.77, 0, 0.08], [0, -1.49, 0], [0.11, 0, -1.27]]}, {"site": "O2", "mean": -1.86, "tensor": [[-2.36, 0, 0.59], [0, -1.44, 0], [0.57, 0, -1.78]]}, {"site": "O3", "mean": -1.82, "tensor": [[-2.14, 0, 0.68], [0, -1.26, 0], [0.39, 0, -2.06]]}, {"site": "O4", "mean": -1.85, "tensor": [[-1.53, -0.04, 0.04], [-0.04, -2.26, 0.53], [0.06, 0.56, -1.76]]}], "infrared_active_frequencies_cm-1": [59, 67, 81, 88, 98, 111, 132, 134, 144, 163, 166, 175, 184, 185, 188, 233, 242, 265, 285, 286, 299, 341, 350, 363, 374, 392, 418, 446, 452, 453, 557, 581, 581, 740, 746, 779, 791, 802, 842, 851, 997, 1004, 1073, 3175, 3178], "permittivity_that_each_adds": null, "other_optical_frequencies_cm-1": [53, 54, 64, 70, 71, 95, 96, 97, 107, 112, 124, 131, 140, 148, 158, 163, 164, 177, 179, 183, 210, 220, 228, 271, 273, 313, 316, 329, 331, 336, 343, 384, 388, 397, 400, 410, 421, 424, 453, 496, 499, 514, 516, 558, 728, 755, 772, 773, 779, 793, 809, 828, 839, 989, 1002, 1059, 1060, 1077, 3191, 3198], "highest_polar_longitudinal_frequency_cm-1": 3243}, "structure": {"cell": {"a": 7.394, "b": 5.876, "c": 9.113}, "sites": [["Cu", "4a", 0, 0, 0], ["Cd", "4c", 0.1237, 0.25, 0.3162], ["H", "4c", 0.2608, 0.25, 0.0275], ["As", "4c", 0.1307, 0.25, 0.659], ["O", "4c", 0.1372, 0.25, 0.0695], ["O", "4c", 0.3193, 0.25, 0.5462], ["O", "4c", 0.4655, 0.25, 0.9681], ["O", "8d", 0.1247, 0.0105, 0.762]], "relaxed_in": "r²SCAN", "starting_structure": "a measured one from the Crystallography Open Database"}, "ground_state": {"method": "r²SCAN", "program": "dft", "energy_above_hull_meV_per_atom": 0, "magnetic_order": "antiferromagnetic"}, "notes_on_the_results": {"notes": ["The static permittivity is too unsure to count as a result. A polar vibration, at 59 cm⁻¹, is too near zero to tell whether the crystal would distort, since for such a vibration a real frequency under 60 cm⁻¹ can't be told from an imaginary one. As calculated, the static permittivity would be 10.7 along a, 21.2 along b and 10.2 along c, with a mean of 14.0. The polar vibrations' mean frequency, weighted by what each adds and taken over inverse squares, is only roughly 82 cm⁻¹.", "The lowest optical vibration's kinetic energy is 52% Cd and 40% O, and the highest one's 94% H.", "Where the gap without exact exchange is narrow or closed, as it is here, HSE06's electronic permittivity can be far off.", "The structure's symmetry forbids piezoelectricity.", "For comparison, the crystal was relaxed again and calculated wholly in PBEsol, with a U of 7 eV on Cu. Its volume there is 0.4% smaller. Its gap on the k-mesh is then 1.93 eV. That gives a mean electronic permittivity of 4.28 and a static one of 15.8, with the lowest vibration at 53 cm⁻¹. That relaxation, and any run in PBEsol with phonons or Berry phases, count in this record's times, but not in its values.", "The remaining notes are on the crystal's structure and ground state.", "Without a U, the gap in r²SCAN of a compound with moments on an open d shell can be several times too narrow."]}, "run_times": {"this_property": ["r²SCAN finite-difference Γ-point phonons with their ground state (72 atoms, 45 k-points, spin-polarised): 2.5 h on 16 vCPUs (Intel Xeon).", "r²SCAN single point with Berry-phase polarisation, 67 runs (72 atoms, 80 k-points, spin-polarised): 2.9 to 12 min each on 16 vCPUs (Intel Xeon), summing to 7.2 h.", "HSE06 single point (72 atoms, 12 k-points, spin-polarised): 5.2 min on 16 vCPUs (Intel Xeon).", "HSE06 DFPT permittivity and Born charges with their ground state (72 atoms, 12 k-points, further k-points of its own for the field's response, spin-polarised): 60 min on 32 vCPUs (Intel Xeon).", "PBEsol+U single point, 3 runs (72 atoms, spin-polarised): from 24 s (16 k-points) to 73 s (48 k-points) on 16 vCPUs (Intel Xeon), summing to 2.2 min.", "PBEsol+U search for the lowest filling of the orbitals (72 atoms, 6 k-points, spin-polarised, light settings): 6.0 min on 4 vCPUs (Intel Xeon).", "PBEsol+U relaxation (72 atoms, 16 k-points, spin-polarised, 7 steps): 99 s on 16 vCPUs (Intel Xeon).", "PBEsol+U single point with band energies, 2 runs (72 atoms, 48 k-points, spin-polarised): 3.1 min (bands at 9 k-points) and 5.2 min (bands at 40 k-points) on 16 vCPUs (Intel Xeon).", "PBEsol+U DFPT Γ-point phonons, permittivity and Born charges with their ground state (72 atoms, 24 k-points, further k-points of its own for the field's response, spin-polarised): 36 min on 16 vCPUs (Intel Xeon).", "Together these used 203 vCPU-hours."]}}